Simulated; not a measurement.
{"material": "amorphous Fe₅₃Co₃₁B₁₆", "nominal_atomic_percent": {"B": 16.0, "Co": 31.0, "Fe": 53.0}, "how_its_cells_were_made": "The learned potential PET-OMat-S 1.0 cooled 4 melts of about 100 atoms (starting temperature 2600 to 2800 K) at 72 to 76 K/ps, with its pressure corrected to DFT's, to 45% of their starting temperature, and then to 300 K in a few ps. VASP, in r²SCAN at one k-point, with collinear spin from a ferromagnetic start, then relaxed each glass's atoms and volume at 0 K. So fast a quench leaves more disorder than a real glass has, and the composition may really crystallise or unmix.", "cell": "Number 3 of 4. One cell's values scatter about the glass's.", "atoms_in_the_cell": {"B": 16, "Co": 30, "Fe": 52}, "structure": {"method": "A learned potential's quench, relaxed in r²SCAN by VASP.", "cubic_cell_side_angstrom": 10.106, "positions_angstrom": {"B": [[3.07, 2.71, 1.25], [2.06, 3.96, 8.52], [3.07, 10.1, 8.55], [0.58, 7.94, 2.75], [0.34, 4.04, 0.88], [1.08, 5.54, 5.93], [5.03, 0.03, 0.94], [2.05, 2.04, 6.05], [8.24, 0.56, 1.49], [6.14, 6.11, 4.15], [5.57, 2.72, 9.55], [0.55, 2.89, 4.07], [6.68, 8.5, 7.52], [6.13, 9.33, 4.25], [2.19, 7.13, 9.66], [4.25, 4.17, 5.1]], "Co": [[8.89, 8.83, 2.27], [5.58, 6.28, 2.14], [0.91, 7.62, 6.22], [3.96, 1.2, 9.84], [1.47, 5.87, 7.94], [8.24, 3.02, 4.48], [7.43, 0.1, 8.3], [9.77, 6.07, 9.64], [5.78, 3.99, 3.74], [5.58, 4.29, 8.23], [0.94, 3.65, 6.81], [5.38, 1.7, 7.79], [3.77, 3.54, 9.58], [6.79, 8.8, 0.5], [7.55, 2.71, 8.66], [0.57, 7.98, 0.7], [2.2, 3.97, 4.9], [1.29, 2.24, 2.23], [7.72, 5.2, 2.89], [7.72, 1.47, 6.41], [3.17, 0.72, 1.93], [1.56, 2.59, 10.03], [7.67, 5.26, 5.34], [4.72, 8.55, 2.12], [9.93, 4.78, 4.62], [4.32, 6.99, 0.29], [6.12, 4.45, 0.5], [2.98, 9.01, 0.29], [8.75, 3.6, 6.72], [2.8, 8.57, 5.36]], "Fe": [[3.82, 5.65, 3.71], [3.62, 2.93, 3.3], [6.34, 1.58, 4.25], [4.77, 7.78, 4.38], [4.83, 7.8, 6.85], [9.96, 3.87, 8.85], [9.88, 6.07, 2.05], [3.08, 6.17, 6.04], [6.68, 1.13, 0.1], [1.93, 5.14, 0.18], [0.81, 10.08, 1.82], [3.69, 0.11, 6.6], [6.02, 9.96, 6.2], [2.51, 1.92, 7.99], [3.56, 3.86, 7.02], [8.92, 9.1, 6.7], [1.93, 1.05, 4.27], [0.45, 8.13, 8.47], [6.25, 3.31, 6.18], [9.62, 1.43, 8.11], [9.31, 1.23, 3.23], [7.38, 2.62, 2.13], [1.55, 6.61, 4.08], [1.22, 0.25, 9.45], [7.7, 5.15, 8.34], [8.4, 4.3, 0.55], [6.55, 0.11, 2.43], [7.64, 6.6, 0.74], [1.68, 4.51, 2.6], [0.44, 9.25, 4.42], [9.99, 1.5, 5.65], [9.42, 1.98, 0.56], [2.4, 6.86, 1.76], [7.04, 7.62, 5.63], [9.2, 7.19, 4.43], [8.2, 7.68, 8.67], [5.11, 9.34, 8.87], [8.13, 9.73, 4.55], [9.33, 6.16, 6.92], [4.31, 0.25, 3.99], [5.14, 2.29, 1.6], [5.42, 5.61, 6.11], [2.56, 8.81, 3.08], [3.76, 5.81, 8.48], [1.31, 10.02, 6.87], [2.81, 8.16, 7.96], [4.12, 2.12, 5.51], [9.46, 3.65, 2.57], [3.98, 4.7, 1.51], [7.05, 7.78, 3.12], [9.02, 9.67, 9.94], [5.99, 6.84, 8.74]]}}, "density": {"method": "The volume that VASP's r²SCAN gave after the learned potential's quench.", "known_error": "Against 31 measured amorphous metals it was 3% high on average, and its root-mean-square error in a change was 9%.", "g_per_cm3": 7.79}}